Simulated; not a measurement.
{"formula": "BaZr2F10", "space_group": "C2/c", "property": "point defect", "of": {"defect": "interstitial Zr"}, "method": {"name": "r²SCAN supercell at one k-point, searched from several starting structures in PBEsol, corrected for its size, and set against HSE06's band edges", "program": "VASP 6.6.1, with our DFT code for the band edges and the permittivity, and pydefect 0.10.1 for the correction"}, "notes": ["Charges from +4 to +2 were calculated, in a supercell of 78 atoms whose images lie 11.5 Å apart. There, at one mean-value k-point, away from Γ, VASP relaxed four defect structures with PBEsol, and then, with r²SCAN, the best at each charge that the defect held. A relaxation stops, often at its first step in the second functional, once it is predicted to gain under 4 meV more in the first or 8 meV in the second, and that gain is counted. One that runs out of steps may have up to 50 meV left. The size correction (after Kumagai and Oba) uses a static permittivity of 7.5 to 8.8 by axis.", "Only its likeliest places were calculated, so a lower one may have been missed.", "The remaining notes are on the crystal's structure and ground state.", "The gap of a halide in r²SCAN is typically 25 to 35% too narrow, by our tests."], "caution": "Some of these results are doubtful; see the notes after them.", "values": {"stable_charges": null, "transition_levels": null, "formation_energy_with_fermi_level_at_valence_band_top_eV": null, "formation_energy_with_fermi_level_in_mid_gap_eV": null}, "structure": {"cell": {"a": 6.074, "b": 15.644, "c": 8.779, "beta": 106.65}, "sites": [["Ba", "4e", 0, 0.0699, 0.25], ["Zr", "8f", 0.1874, 0.3447, 0.0972], ["F", "4e", 0, 0.2988, 0.25], ["F", "4e", 0, 0.7987, 0.25], ["F", "8f", 0.1121, 0.3602, 0.5636], ["F", "8f", 0.1487, 0.2068, 0.0701], ["F", "8f", 0.194, 0.0552, 1.0001], ["F", "8f", 0.2412, 0.4328, 0.2663]], "relaxed_in": "r²SCAN", "starting_structure": "a measured one from the Crystallography Open Database"}, "ground_state": {"method": "r²SCAN", "program": "our DFT code", "energy_above_hull_meV_per_atom": 14, "magnetic_order": "none"}, "notes_on_the_results": {"notes": ["The band edges are HSE06's, by our DFT code, 8.3 eV apart. Aligned by the mean electrostatic potential, HSE06's valence-band top lies 1.04 eV below r²SCAN's, and its conduction-band bottom 0.49 eV above r²SCAN's, whose gap is 6.77 eV with the supercell's settings. Unless it is said below, a deep level stays put while those edges move, so its depth changes by that edge's shift.", "The defect's levels aren't settled, since at a charge of +4 and +2 the whole cell rearranged. Started from the same rearrangement, the perfect supercell gains nothing that matters in PBEsol, so the rearrangement is the defect's own, and reaches too far for this cell.", "These further numbers aren't settled. States at a charge of +4 and +2 aren't counted, since the whole cell rearranged. If they are counted, then by r²SCAN's own states, at +4 and +2, (+4/+2) lies 2.84 eV below the conduction-band bottom. The formation energy in mid-gap is then −5.30 eV, under the conditions of growth that favour the defect most."], "on_the_method": {"known_error": "This sort of defect wasn't checked systematically, but donors' levels deeper than 0.1 eV were 0.4 eV from measured ones on average, and anion vacancies' 0.6 eV; formation energies were 0.5 eV off for Schottky and Frenkel pairs, nearly all in halides, and a like calculation of neutral oxygen vacancies was 0.8 eV off."}}, "run_times": {"this_property": ["Our DFT code, r²SCAN single point (26 atoms, 24 k-points): 19 s on 4 vCPUs (AMD EPYC).", "Our DFT code, HSE06 single point with band energies (26 atoms, 12 k-points, bands at 2 k-points): 95 s on 16 vCPUs (AMD EPYC).", "Our DFT code, r²SCAN single point with band energies (26 atoms, 60 k-points, bands at 4 k-points): 10 s on 16 vCPUs (AMD EPYC).", "Our DFT code, r²SCAN DFPT Γ-point phonons, permittivity and Born charges with their ground state (26 atoms, 24 k-points, further k-points of its own for the field's response): 78 s on 16 vCPUs (AMD EPYC).", "pydefect, finite-size charge corrections, 6 runs: 2 to 3 s each on 4 vCPUs (Intel Xeon), summing to 13 s.", "Its runs, timed or not, include those on the perfect crystal, and any on an element, but not those behind its hull of competing phases."]}}